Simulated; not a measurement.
{"formula": "CaMnBi2", "space_group": "P4/nmm", "property": "core-level shift in X-ray photoemission", "of": {"line": "Bi 4f", "reference": "bismuth, in space group 166"}, "method": {"name": "r²SCAN without spin–orbit coupling, with a core electron lifted to the Fermi level on one atom in a supercell of 64 atoms, and the valence electrons relaxed (ΔSCF). Our own script subtracts the reference crystal's result", "program": "VASP 6.6.1", "known_error": "Our only tests on magnets were ten lines of Fe, Co, Ni, NiO, Co₃Sn₂S₂, CuBi₂O₄ and VN (to which r²SCAN gives moments), of which divalent Cu's lay 1.5 eV below the measured one, and the others from 0.7 below to 0.4 above, while in ionic oxides without moments most lines were about 1 eV too high."}, "notes": ["The sites of Bi are numbered as the structure lists them, and a value without a site is the mean over its atoms.", "A positive shift is a higher binding energy than the reference's. The initial-state part is from the level's depth in the ground state, and the screening part is positive where the hole is screened less well than in the reference. Satellites, vibrations and surfaces are left out.", "The level's depth is from the crystal's own cell, and the screening part from two runs of the supercell with the same settings, with the hole and without. There the hole's atom is a species of its own, and the others may have softer PAW files.", "The reference was calculated at its measured structure.", "The remaining notes are on the crystal's structure and ground state.", "r²SCAN+rVV10 can give a metal moments that are too large, or that the real one lacks, and can choose the wrong order."], "caution": "Some of these results are doubtful; see the notes after them.", "structure": {"origin_choice": 2, "cell": {"a": 4.472, "c": 11.052}, "sites": [["Ca", "2c", 0.25, 0.25, 0.2696], ["Mn", "2a", 0.75, 0.25, 0], ["Bi", "2b", 0.75, 0.25, 0.5], ["Bi", "2c", 0.25, 0.25, 0.8404]], "relaxed_in": "r²SCAN+rVV10", "starting_structure": "a measured one from the Crystallography Open Database"}, "values": {"binding_energy_from_the_fermi_level_eV": 156.56, "binding_energy_shift_eV": -0.44, "initial_state_part_eV": -0.4, "screening_part_eV": -0.05, "binding_energy_from_the_fermi_level_by_site_eV": {"Bi1": 156.46, "Bi2": 156.66}, "binding_energy_shift_by_site_eV": {"Bi1": -0.54, "Bi2": -0.34}, "initial_state_part_by_site_eV": {"Bi1": -0.38, "Bi2": -0.41}, "screening_part_by_site_eV": {"Bi1": -0.16, "Bi2": 0.07}, "counted_from": "the Fermi level", "reference_counted_from": "the Fermi level"}, "ground_state": {"method": "r²SCAN+rVV10", "program": "our DFT code", "energy_above_hull_meV_per_atom": 0, "magnetic_order": "antiferromagnetic"}, "notes_on_the_results": {"notes": ["The spins were started in the crystal's antiferromagnetic order. The reference, bismuth, is calculated with no moments allowed, so any shift includes what the moments themselves do.", "In the supercell of the reference, bismuth, the hole raises the Fermi level by 0.3 eV, so these energies may all be too low by up to that much.", "The remaining notes are on the crystal's structure and ground state.", "Spin–orbit coupling takes the ground state's density of states at the Fermi level from 0.23 to 0.31 per eV per atom."]}, "run_times": {"this_property": ["VASP, r²SCAN ground state with its core levels, 2 runs: 60 s (2 atoms, 15×15×15 k-mesh) and 5.2 min (8 atoms, 384 k-points, spin-polarised) on 16 vCPUs (AMD EPYC).", "VASP, r²SCAN ΔSCF core-level binding energy from a ground state and a core-hole run, 3 runs: from 3.5 min (32 atoms, 3×3×3 k-mesh) to 44 min (64 atoms, 16 k-points, spin-polarised) on 16 vCPUs (AMD EPYC), summing to 82 min.", "Together these used 24 vCPU-hours.", "Its runs, timed or not, include those on its reference."]}}